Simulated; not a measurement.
{"formula": "KSr2LaTe4", "space_group": "P2/m", "property": "relaxed structure and formation energy", "method": {"name": "r²SCAN+rVV10", "program": "dft"}, "notes": ["A learned potential took the relaxation's first steps, and DFT finished it. No distortion of lower symmetry was looked for, except any that an order of spins or orbitals brings, so the crystal may be unstable against one.", "The values with spin–orbit coupling rest on a further run, with no atom moved. All the others leave it out.", "The hull is built from a list of measured and predicted phases of these elements, in the same method. Most of those were relaxed by a learned potential and then loosely by DFT, which in a few left the potential's cell as it was.", "A label such as Sr1 counts that element's sites, in the structure's order.", "Our list of phases has no other structure of this formula, so none was compared.", "The gap in r²SCAN+rVV10 is typically 20 to 30% too narrow, by our tests.", "With spin–orbit coupling a gap in r²SCAN+rVV10 is usually too narrow, so it needn't be nearer the real one than the gap without."], "structure": {"cell": {"a": 8.097, "b": 4.718, "c": 8.2, "beta": 108.72}, "sites": [["K", "1a", 0, 0, 0], ["Sr", "1e", 0.5, 0.5, 0], ["Sr", "1g", 0.5, 0, 0.5], ["La", "1f", 0, 0.5, 0.5], ["Te", "2m", 0.2447, 0, 0.7392], ["Te", "2n", 0.2529, 0.5, 0.2653]], "relaxed_in": "r²SCAN+rVV10", "before_relaxation": {"source": "a calculated one from the Alexandria database", "space_group": "P2/m", "cell": {"a": 8.154, "b": 4.756, "c": 8.278, "beta": 108.61}, "sites": [["K", "1a", 0, 0, 0], ["Sr", "1e", 0.5, 0.5, 0], ["Sr", "1g", 0.5, 0, 0.5], ["La", "1f", 0, 0.5, 0.5], ["Te", "2m", 0.2438, 0, 0.7374], ["Te", "2n", 0.2531, 0.5, 0.2674]]}}, "values": {"formation_energy_eV_per_atom": -1.849, "energy_above_hull_meV_per_atom": 44, "cohesive_energy_eV_per_atom": 4.23, "band_gap_eV": 1.34, "gap_is_direct": true, "least_direct_gap_eV": 1.34, "density_g_per_cm3": 4.83, "volume_Å3_per_atom": 37.08, "magnetic_order": "none", "formation_energy_with_spin_orbit_eV_per_atom": -1.842, "band_gap_with_spin_orbit_eV": 1.09, "least_direct_gap_with_spin_orbit_eV": 1.09, "dimensions_of_bonding": 3, "is_polar": false, "nearest_neighbours_Å": {"La–Te": 3.23, "Sr–Te": 3.27, "K–Te": 3.35}, "neighbours": {"K": "6 Te (2 at 3.35 and 4 at 3.41 Å) [KTe₆ octahedron]", "Sr1": "6 Te at 3.40 Å [SrTe₆ octahedron]", "Sr2": "6 Te (2 at 3.27 and 4 at 3.29 Å) [SrTe₆ octahedron]", "La": "6 Te (2 at 3.23 and 4 at 3.29 Å) [LaTe₆ octahedron]", "Te1": "3 Sr (1 at 3.27 and 2 at 3.40 Å), 2 La at 3.29 Å and 1 K at 3.35 Å", "Te2": "1 La at 3.23 Å, 3 Sr (2 at 3.29 and 1 at 3.40 Å) and 2 K at 3.41 Å"}, "lowest_mixture_of_other_formulas": [{"formula": "SrTe", "space_group": "Fm-3m", "share_of_atoms": 0.5, "formation_energy_eV_per_atom": -2.04, "structure_is_from": "the Materials Project"}, {"formula": "KLaTe2", "space_group": "R-3m", "share_of_atoms": 0.5, "formation_energy_eV_per_atom": -1.745, "structure_is_from": "the Materials Project"}], "energy_above_that_mixture_meV_per_atom": 44}, "notes_on_the_results": {"notes": ["Through its 6 Te, Sr1 shares edges with 6 Sr and 2 La, and corners with 6 La. Through its 6 Te, Sr2 shares edges with 6 Sr and 4 La. Through its 6 Te, La shares edges with 6 Sr and 2 La, and corners with 6 Sr. That count leaves out K.", "The formation energy is relative to bcc K, fcc Sr (ferromagnetic in r²SCAN+rVV10, unlike the real metal; the moments lower that metal by about 8 meV per Sr atom), double hcp La and trigonal Te.", "No moments survive from a start with parallel spins.", "The band gap is direct, at Γ."], "on_the_method": {"known_error": "On compounds with a large volume per atom in our tests, it missed measured formation enthalpies by 0.06 eV per atom and volumes by 1.7% on average. Its competing phases and elements may have used any of our builds. Put on one zero, their energies agreed within 0.13 meV per atom in nine of ten, but about one magnetic run in fifty ended in another state."}}, "run_times": {"relaxation_and_ground_state": ["The learned potential PET-MAD, first guess at the structure, which DFT may not use (8 atoms): 10 s on 4 vCPUs (AMD EPYC).", "r²SCAN+rVV10 single point, 2 runs (8 atoms): 9 s (24 k-points) and 19 s (32 k-points, spin-polarised) on 4 vCPUs (Intel Xeon).", "r²SCAN+rVV10 relaxation (8 atoms, 32 k-points, 5 steps): 15 s on 4 vCPUs (Intel Xeon).", "r²SCAN+rVV10 relaxation (8 atoms, 120 k-points, 2 steps): 9 s on 16 vCPUs (Intel Xeon).", "r²SCAN+rVV10 single point with band energies (8 atoms, 32 k-points, bands at 92 k-points): 8 s on 16 vCPUs (AMD EPYC).", "r²SCAN+rVV10 single point with band energies (8 atoms, 32 k-points, bands at 20 k-points): 19 s on 4 vCPUs (Intel Xeon).", "r²SCAN+rVV10+SOC single point with band energies, 2 runs (8 atoms, 24 k-points): 11 s (bands at 13 k-points) and 13 s (with a search for the band edges over many further k-points) on 16 vCPUs (Intel Xeon).", "Together these used 16 vCPU-minutes."]}}